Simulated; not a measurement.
{"formula": "Mg7In6", "space_group": "R-3m", "property": "electric field gradients and quadrupole couplings", "method": {"name": "r²SCAN", "program": "dft", "known_error": "In our tests on 74 crystals, 83 quadrupole couplings of various elements lay typically 10% from the measured ones, and within 25% four times in five, though small ones can be far off."}, "notes": ["Spin–orbit coupling is left out, which can move the gradients at and beside In. In our tests it moved some heavy elements' by next to nothing, and Bi's in Bi₂Se₃ by over half."], "caution": "Some of these results are doubtful; see the notes after them.", "structure": {"cell": {"a": 5.955, "c": 30.279}, "sites": [["Mg", "3a", 0, 0, 0], ["Mg", "18h", 0.1661, 0.8339, 0.7474], ["In", "6c", 0, 0, 0.1671], ["In", "6c", 0, 0, 0.3447], ["In", "6c", 0, 0, 0.4501]], "relaxed_in": "r²SCAN", "starting_structure": "a calculated one from the Alexandria database"}, "values": {"sites": null}, "ground_state": {"method": "r²SCAN", "program": "dft", "energy_above_hull_meV_per_atom": 120, "magnetic_order": "none"}, "notes_on_the_results": {"notes": ["The gradients are for atoms at rest. Vzz is the tensor's principal value of largest size, in 10²¹ V/m², and η its asymmetry. C_Q is the size of eQVzz/h, for ¹¹⁵In, which has spin 9/2 and Q = +772 mb (Stone, IAEA, INDC(NDS)-0833, 2021). A site's number counts its element's sites in the structure's order. None is given as a value, since a gradient at In didn't settle.", "At In1, Vzz = −9.67 along c and η = 0, so ¹¹⁵In has C_Q = 180 MHz and its highest NQR line at 30.1 MHz. A coarser mesh of k-points changes it by 10%.", "At In2, Vzz = −4.25 along c (towards a neighbouring In) and η = 0, so ¹¹⁵In has C_Q = 79.3 MHz and its highest NQR line at 13.2 MHz.", "The gradient at In3 didn't settle, since its Vzz of about +0.30 changes by 0.29 on a coarser mesh of k-points.", "By Löwdin's projections, In1's p orbital along the axis of Vzz holds 1.08 electrons, and the two across it 0.65 each on average; In2's p orbital along the axis of Vzz holds 0.91 electrons, and the two across it 0.84 each on average. These counts move charge from anions to cations, so they compare only between sites with like neighbours, and to about 0.03 electron. In our tests such counts followed large changes of a gradient, but not always those of about 10%.", "Vzz at other sites: Mg1 −1.66, Mg2 −1.00.", "At another element's site that isn't called unsure, a coarser mesh of k-points may change the gradient by up to a quarter, or by 0.04 × 10²¹ V/m² where it is small."]}, "run_times": {"this_property": ["r²SCAN single point with electric field gradients (13 atoms, 784 k-points): 13 s on 16 vCPUs (AMD EPYC).", "r²SCAN single point with electric field gradients (13 atoms, 338 k-points): 19 s on 4 vCPUs (AMD EPYC).", "r²SCAN single point (13 atoms, 338 k-points): 44 s on 4 vCPUs (Intel Xeon).", "Together these used 7.7 vCPU-minutes."]}}